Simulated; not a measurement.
{"formula": "K3NiO2", "space_group": "P4_2/mnm", "property": "magnetic ground state among collinear orders", "method": {"name": "r²SCAN", "program": "dft", "known_error": "On insulators without a U in our tests, it told rightly whether a magnet has a net moment or is an antiferromagnet in 124 of 135, missed measured ordered moments by 0.4 μB on average, and gave an order to 9 of 22 that really have none. Its competing phases and elements may have used one too. Put on one zero, their energies agreed within 0.13 meV per atom in nine of ten, but about one magnetic run in fifty ended in another state."}, "notes": ["The moments are spins alone, and a site's is that within a sphere whose radius is about 0.4 of its atom's shortest bond."], "caution": "Some of these results are doubtful; see the notes after them.", "values": {"magnetic_order": "ferromagnetic", "kind_of_order_is_decided_in_this_method": false, "net_moment_μB_per_formula_unit": 1.0, "magnetisation_T": 0.092, "site_moments_μB": {"Ni": 0.82, "O": 0.09}, "list_of_orders": [{"order": "parallel spins", "energy_meV_per_magnetic_atom": 0}, {"order": "spins opposed in half of the Ni–Ni pairs at 5.49 Å, all at 6.05 Å and all at 6.90 Å", "energy_meV_per_magnetic_atom": 0.1}, {"order": "spins opposed in half of the Ni–Ni pairs at 5.49 Å, all at 6.05 Å and none at 6.90 Å", "energy_meV_per_magnetic_atom": 0.2}, {"order": "spins opposed in half of the Ni–Ni pairs at 5.49 Å, half at 6.05 Å and all at 6.90 Å", "energy_meV_per_magnetic_atom": 0.2}, {"order": "spins opposed in all of the Ni–Ni pairs at 5.49 Å, none at 6.05 Å and none at 6.90 Å", "energy_meV_per_magnetic_atom": 1.0}]}, "structure": {"cell": {"a": 6.048, "c": 6.901}, "sites": [["K", "2a", 0, 0, 0], ["K", "4d", 0, 0.5, 0.25], ["Ni", "2b", 0, 0, 0.5], ["O", "4f", 0.2951, 0.2951, 0]], "relaxed_in": "r²SCAN", "starting_structure": "a calculated one from the Materials Project"}, "ground_state": {"method": "r²SCAN", "program": "dft", "energy_above_hull_meV_per_atom": 0}, "notes_on_the_results": {"notes": ["By their coarse meshes of k-points, the list's energies can be several meV off.", "The magnetic order is undecided, since the lowest states are too close to rank with confidence. One of them has opposed spins and no net moment, and the values are for another.", "This is the lowest state found from eight collinear starts. The list's distances and energies, per Ni, are from rougher runs with fewer k-points, on the structure relaxed from parallel spins. With the full k-points, and relaxed only where that promised a gain, the best other state of short period lies 0.2 meV per Ni higher. An order that turns over less often, as with two layers up and two down, lies closer to parallel spins, at +0.1 meV per Ni with the full k-points, but isn't counted as the best other state. The gap depends on the order: in r²SCAN and on the same k-points, another state, with opposed spins and no net moment, has a gap that is 0.09 eV wider. The list leaves out further states, from +0.2 up.", "Without a U, the gap in r²SCAN of a compound with moments on an open d shell can be several times too narrow."]}}